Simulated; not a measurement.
{"material": "Hf₂Ni on GaN(000-1)", "family": "contacts to nitride semiconductors", "design": {"semiconductor": "GaN", "face": "(000-1)", "contact": "Hf2Ni"}, "name": "Hf₂Ni on GaN(000-1)", "semiconductor": "GaN", "semiconductor_face": "(000-1)", "contact": "Hf2Ni", "contact_structure": "relaxed from COD 1524523", "contact_space_group": "I4/mcm", "spin": "none, so any magnetic order is left out", "terminating_element": null, "segregated_element": null, "method": "Periodic cells of alternating semiconductor and contact, each with two interfaces and its own orientation of the contact, which takes the strain. The learned potential PET-MAD chose each cell's endings and arrangement. Our DFT code then relaxed all but the semiconductor's middle in r²SCAN (PAW, 480 eV). A barrier joins r²SCAN's Fermi level to the bulk's HSE06 band edges through the electrostatic potential in that middle, with spin–orbit coupling in the valence edge. It is the named face's, and the interface energy is the mean of that face's and the opposite one's. The interface energy is against the bulk semiconductor and the strained contact, whose strain energy is the learned potential's, at the chemical potentials given, which are in the middle of any range that is left free, and against the pure element for any added atoms. That with no reservoir has each cell at the potentials that favour it least, of those that the two crystals allow. A relaxation has settled once its forces are under 0.12 eV/Å and the next step promises under 0.03 eV, or once they are under 0.35 eV/Å and two steps have gained under 0.03 eV.", "check_against_measurements": {"summary": "This method failed its comparison with measurements on such contacts. Against published electron barriers of 13 contacts on GaN and AlN, it was 1.16 eV off (root mean square), though studies of n-type and p-type layers differ by more than that among themselves. Within one study, the difference between two contacts was 1.00 eV off, which is worse than the 0.42 eV of predicting none. AlGaN₂, BN, most compounds and interface energies are unchecked. That comparison came before the search was made to favour stoichiometric faces, and a rerun of most of its cases was still worse than predicting none. The calculated gaps of GaN and AlN are 3.15 and 5.61 eV, against a measured 3.43 (Liu et al., MRS Proceedings) and 6.02 (Physical Review B 82, 075208, 2010). So these values are this method's, and aren't known to be a real contact's.", "properties": {}}, "notes": ["on this polar face the barrier is rough, as the potential's slope in the semiconductor's middle is followed in a straight line to the face", "every interface is clean and at 0 K; the search lets the outer 3 to 4 Å of each crystal mix, which for a reactive metal can take up most or all of the contact, as that may be only 11 Å thick", "the search is short and can miss the lowest arrangement, and the barriers have no image lowering or band bending", "the k-mesh is shifted to leave out the zone's centre, so states at a band's very edge aren't sampled; a negative barrier means that the Fermi level lies in the band, and its size is rough", "VASP supplied the band edges' small steps from the k-mesh to the true extrema, and the spin–orbit shift", "in choosing the cells, any more or less N than a stoichiometric face has was priced at whichever end of the semiconductor's range of chemical potentials favours it least", "the search could add or remove outer atoms, so the element that meets the contact needn't be the one that usually ends this face"], "caution": "Some of these results are doubtful; see the notes after them.", "electron_barrier_eV": 0.97, "hole_barrier_eV": 2.18, "hse06_band_gap_eV": 3.15, "interface_energy_J_per_m2": -1.61, "interface_energy_with_no_reservoir_J_per_m2": -0.72, "values_are": "means over the cells", "cells_without_a_result": 0, "barrier_standard_error_eV": 0.19, "barrier_standard_error_is": "from the 0.27 eV by which such a contact's cells usually scatter", "chemical_potentials_against_the_elements_eV": {"Ga": -0.65, "N": -0.65, "Hf": -0.24, "Ni": -0.48}, "cells": [{"contact_face": "(110)", "contact_strains_percent": [6.1, 5.5], "area_angstrom2": 26.4, "formula": "Ga23Hf16N27Ni6", "electron_barrier_eV": 1.12, "hole_barrier_eV": 2.03, "interface_energy_J_per_m2": -1.51, "rough_electron_barrier_at_the_opposite_face_eV": -0.21, "depth_of_the_deepest_atom_whose_bonding_differs_from_the_bulks_angstrom": 5.1, "k_mesh": [6, 6, 1], "largest_force_eV_per_angstrom": 0.096, "relaxation_settled": true, "thickest_mixed_layer_angstrom": 2.6, "contact_atoms": 22, "contact_atoms_over_3.6_angstrom_from_the_semiconductors": 10, "structure_from_the_learned_potential": {"lattice_angstrom": [[4.783, 2.761, 0.0], [-4.783, 2.761, 0.0], [1.056, -1.868, 37.99]], "species": ["Hf", "Ni", "Ni", "Hf", "Hf", "Hf", "N", "N", "N", "Hf", "Ga", "N", "N", "N", "Ga", "Ga", "Ga", "Ga", "Ga", "N", "N", "N", "Ga", "Ga", "Ga", "N", "N", "N", "Ga", "Ga", "Ga", "N", "N", "N", "Ga", "Ga", "Ga", "N", "N", "N", "Ga", "Ga", "Ga", "N", "N", "N", "Ga", "Ga", "Ga", "N", "N", "N", "Ga", "Ga", "Hf", "N", "N", "Hf", "Hf", "N", "Hf", "Ni", "Ni", "Hf", "Hf", "Hf", "Hf", "Ni", "Ni", "Hf", "Hf", "Hf"], "cartesian_positions_angstrom": [[1.088, 3.976, -15.237], [3.541, 2.634, -14.596], [1.034, 1.27, -14.392], [-1.307, 2.644, -13.751], [1.982, 2.43, -12.25], [-4.286, 2.612, -12.247], [-2.476, 1.643, -11.912], [-1.057, 4.12, -11.87], [0.732, 1.423, -10.697], [-1.083, 2.473, -10.708], [1.235, 1.116, -8.638], [-1.872, 2.898, -8.904], [-0.183, 0.118, -7.607], [1.39, 2.842, -7.605], [-0.443, 3.679, -7.692], [2.958, 4.033, -7.708], [-1.584, 2.755, -5.561], [0.009, 0.038, -5.521], [1.564, 2.731, -5.52], [-3.187, 3.678, -4.894], [3.171, 3.65, -4.883], [0.019, 3.71, -4.879], [-3.188, 3.682, -2.917], [3.188, 3.682, -2.917], [0.0, 3.682, -2.917], [-1.594, 2.761, -2.277], [0.0, 0.0, -2.277], [1.594, 2.761, -2.277], [-1.594, 2.761, -0.32], [0.0, 0.0, -0.32], [1.594, 2.761, -0.32], [-3.188, 3.682, 0.32], [3.188, 3.682, 0.32], [0.0, 3.682, 0.32], [-3.188, 3.682, 2.277], [3.188, 3.682, 2.277], [0.0, 3.682, 2.277], [-1.594, 2.761, 2.917], [0.0, 0.0, 2.917], [1.594, 2.761, 2.917], [-1.594, 2.762, 4.87], [-0.002, 0.006, 4.878], [1.599, 2.763, 4.849], [-3.184, 3.697, 5.51], [3.173, 3.681, 5.52], [0.013, 3.675, 5.498], [0.041, 3.65, 7.437], [1.603, 0.958, 7.458], [3.141, 3.677, 7.474], [-0.002, 5.518, 7.979], [-1.585, 2.772, 8.042], [1.586, 2.758, 8.276], [-0.082, 5.437, 9.885], [-1.443, 3.012, 9.964], [1.519, 2.468, 10.55], [2.125, 3.688, 12.102], [0.76, 1.526, 12.351], [0.622, 5.033, 12.559], [-1.12, 2.201, 12.627], [-1.083, 4.173, 13.138], [2.016, 2.338, 13.828], [-0.37, 3.625, 14.901], [-2.76, 2.23, 14.947], [-0.349, 0.922, 15.65], [-1.887, 3.564, 17.06], [1.299, 3.529, 17.028], [-0.279, 0.775, 18.531], [-2.674, 2.15, 19.199], [-0.283, 3.535, 19.196], [2.109, 2.153, 19.846], [0.522, 4.939, 21.336], [-1.064, 2.106, 21.352]]}, "structure_relaxed_in_r2scan": {"lattice_angstrom": [[4.783, 2.761, 0.0], [-4.783, 2.761, 0.0], [1.373, -1.89, 37.883]], "species": ["Hf", "Ni", "Ni", "Hf", "Hf", "Hf", "N", "N", "N", "Hf", "Ga", "N", "N", "N", "Ga", "Ga", "Ga", "Ga", "Ga", "N", "N", "N", "Ga", "Ga", "Ga", "N", "N", "N", "Ga", "Ga", "Ga", "N", "N", "N", "Ga", "Ga", "Ga", "N", "N", "N", "Ga", "Ga", "Ga", "N", "N", "N", "Ga", "Ga", "Ga", "N", "N", "N", "Ga", "Ga", "Hf", "N", "N", "Hf", "Hf", "N", "Hf", "Ni", "Ni", "Hf", "Hf", "Hf", "Hf", "Ni", "Ni", "Hf", "Hf", "Hf"], "cartesian_positions_angstrom": [[1.09, 3.993, -15.215], [3.564, 2.61, -14.534], [1.018, 1.233, -14.37], [-1.235, 2.58, -13.773], [1.986, 2.415, -12.244], [-4.26, 2.559, -12.251], [-2.475, 1.589, -11.794], [-1.049, 4.107, -11.87], [0.767, 1.404, -10.643], [-1.034, 2.456, -10.719], [1.251, 1.125, -8.697], [-1.827, 2.899, -8.882], [-0.188, 0.137, -7.6], [1.386, 2.862, -7.597], [-0.414, 3.713, -7.733], [2.957, 4.025, -7.744], [-1.579, 2.76, -5.564], [0.006, 0.041, -5.533], [1.568, 2.742, -5.532], [-3.186, 3.684, -4.898], [3.176, 3.656, -4.872], [0.023, 3.714, -4.87], [-3.188, 3.682, -2.917], [3.188, 3.682, -2.917], [0.0, 3.682, -2.917], [-1.594, 2.761, -2.277], [0.0, 0.0, -2.277], [1.594, 2.761, -2.277], [-1.594, 2.761, -0.32], [0.0, 0.0, -0.32], [1.594, 2.761, -0.32], [-3.188, 3.682, 0.32], [3.188, 3.682, 0.32], [0.0, 3.682, 0.32], [-3.188, 3.682, 2.277], [3.188, 3.682, 2.277], [0.0, 3.682, 2.277], [-1.594, 2.761, 2.917], [0.0, 0.0, 2.917], [1.594, 2.761, 2.917], [-1.609, 2.759, 4.88], [-0.016, 0.004, 4.893], [1.586, 2.76, 4.858], [-3.198, 3.696, 5.506], [3.157, 3.681, 5.52], [-0.002, 3.67, 5.491], [0.013, 3.643, 7.443], [1.582, 0.955, 7.47], [3.118, 3.676, 7.494], [-0.024, 5.511, 7.966], [-1.612, 2.773, 8.058], [1.556, 2.752, 8.276], [-0.134, 5.49, 9.871], [-1.446, 3.077, 9.994], [1.466, 2.428, 10.56], [2.123, 3.697, 12.04], [0.702, 1.581, 12.429], [0.616, 5.065, 12.433], [-1.165, 2.265, 12.652], [-1.033, 4.259, 13.181], [2.034, 2.359, 13.854], [-0.371, 3.633, 14.932], [-2.73, 2.222, 14.923], [-0.376, 0.888, 15.683], [-1.934, 3.529, 17.017], [1.218, 3.502, 17.009], [-0.206, 0.777, 18.546], [-2.575, 2.114, 19.16], [-0.272, 3.526, 19.192], [2.164, 2.101, 19.786], [0.712, 4.939, 21.275], [-0.858, 2.049, 21.343]]}}, {"contact_face": "(100)", "contact_strains_percent": [5.5, 0.0], "area_angstrom2": 35.2, "formula": "Ga30Hf18N34Ni8", "electron_barrier_eV": 0.83, "hole_barrier_eV": 2.33, "interface_energy_J_per_m2": -1.72, "rough_electron_barrier_at_the_opposite_face_eV": 0.4, "k_mesh": [6, 4, 1], "largest_force_eV_per_angstrom": 0.069, "relaxation_settled": true, "thickest_mixed_layer_angstrom": 1.1, "contact_atoms": 26, "contact_atoms_over_3.6_angstrom_from_the_semiconductors": 10, "structure_from_the_learned_potential": {"lattice_angstrom": [[4.783, 2.761, 0.0], [-3.188, 5.523, 0.0], [-2.144, 2.889, 34.095]], "species": ["Hf", "Hf", "Ni", "Ni", "Hf", "Hf", "N", "Hf", "Hf", "N", "N", "N", "N", "N", "Ga", "Ga", "Ga", "Ga", "N", "N", "Ga", "Ga", "Ga", "Ga", "N", "N", "N", "N", "Ga", "Ga", "Ga", "Ga", "N", "N", "N", "N", "Ga", "Ga", "Ga", "Ga", "N", "N", "N", "N", "Ga", "Ga", "Ga", "Ga", "N", "N", "N", "N", "Ga", "Ga", "Ga", "Ga", "N", "N", "N", "N", "Ga", "Ga", "Ga", "Ga", "N", "N", "N", "N", "Ga", "Ga", "Hf", "Hf", "N", "N", "Ni", "Ni", "Hf", "Hf", "Hf", "Hf", "Ni", "Ni", "Hf", "Hf", "Hf", "Hf", "Ni", "Ni", "Hf", "Hf"], "cartesian_positions_angstrom": [[-0.123, 6.574, -14.075], [-0.38, 1.522, -14.037], [-0.247, 4.121, -12.937], [2.155, 5.421, -12.933], [-2.692, 5.246, -11.728], [1.9, 2.682, -11.721], [2.184, 6.102, -11.079], [0.278, 5.715, -10.51], [-0.972, 2.238, -10.722], [0.513, 3.674, -10.53], [3.559, 2.812, -10.434], [1.478, 0.942, -10.346], [3.581, 5.145, -8.642], [0.251, 5.436, -8.233], [3.484, 3.197, -8.455], [1.659, 0.785, -8.318], [0.343, 3.514, -8.461], [2.094, 6.031, -7.659], [1.809, 2.616, -7.62], [1.835, 8.033, -7.537], [-1.667, 2.75, -5.563], [0.016, 5.497, -5.313], [0.013, -0.002, -5.572], [1.654, 2.753, -5.621], [1.547, 6.489, -4.809], [-1.586, 6.438, -4.939], [3.209, 3.673, -4.914], [0.019, 3.638, -4.961], [1.594, 6.443, -2.917], [-1.594, 6.443, -2.917], [3.188, 3.682, -2.917], [0.0, 3.682, -2.917], [-1.594, 2.761, -2.277], [0.0, 5.522, -2.277], [0.0, 0.0, -2.277], [1.594, 2.761, -2.277], [-1.594, 2.761, -0.32], [0.0, 5.522, -0.32], [0.0, 0.0, -0.32], [1.594, 2.761, -0.32], [1.594, 6.443, 0.32], [-1.594, 6.443, 0.32], [3.188, 3.682, 0.32], [0.0, 3.682, 0.32], [1.594, 6.443, 2.277], [-1.594, 6.443, 2.277], [3.188, 3.682, 2.277], [0.0, 3.682, 2.277], [-1.594, 2.761, 2.917], [0.0, 5.522, 2.917], [0.0, 0.0, 2.917], [1.594, 2.761, 2.917], [-1.59, 2.754, 4.862], [-0.006, 5.533, 4.862], [0.0, 0.011, 4.855], [1.602, 2.76, 4.855], [1.599, 6.456, 5.49], [-1.608, 6.453, 5.537], [3.188, 3.67, 5.537], [0.011, 3.683, 5.489], [0.02, 3.678, 7.412], [1.598, 6.467, 7.413], [3.193, 3.65, 7.483], [1.566, 0.944, 7.483], [-0.001, 5.536, 7.999], [-1.585, 2.758, 8.001], [1.584, 2.776, 8.226], [-3.184, 5.512, 8.229], [-1.615, 2.828, 9.928], [0.039, 5.484, 9.927], [1.449, 3.029, 10.376], [-3.037, 5.273, 10.382], [0.806, 1.387, 11.4], [3.191, 2.782, 11.404], [1.602, 5.538, 11.657], [-0.783, 4.149, 11.658], [-0.654, 6.688, 12.617], [3.868, 4.386, 12.621], [0.904, 3.988, 13.91], [2.307, 7.08, 13.917], [0.81, 1.39, 14.79], [3.202, 2.772, 14.792], [-0.145, 5.818, 15.956], [3.372, 5.244, 15.959], [1.749, 8.055, 16.956], [1.472, 3.013, 16.95], [1.602, 5.541, 18.022], [-0.79, 4.153, 18.022], [3.879, 4.379, 19.112], [-0.656, 6.699, 19.125]]}, "structure_relaxed_in_r2scan": {"lattice_angstrom": [[4.783, 2.761, 0.0], [-3.188, 5.523, 0.0], [-1.871, 2.802, 33.858]], "species": ["Hf", "Hf", "Ni", "Ni", "Hf", "Hf", "N", "Hf", "Hf", "N", "N", "N", "N", "N", "Ga", "Ga", "Ga", "Ga", "N", "N", "Ga", "Ga", "Ga", "Ga", "N", "N", "N", "N", "Ga", "Ga", "Ga", "Ga", "N", "N", "N", "N", "Ga", "Ga", "Ga", "Ga", "N", "N", "N", "N", "Ga", "Ga", "Ga", "Ga", "N", "N", "N", "N", "Ga", "Ga", "Ga", "Ga", "N", "N", "N", "N", "Ga", "Ga", "Ga", "Ga", "N", "N", "N", "N", "Ga", "Ga", "Hf", "Hf", "N", "N", "Ni", "Ni", "Hf", "Hf", "Hf", "Hf", "Ni", "Ni", "Hf", "Hf", "Hf", "Hf", "Ni", "Ni", "Hf", "Hf"], "cartesian_positions_angstrom": [[-0.407, 6.68, -13.747], [-0.649, 1.579, -13.748], [-0.647, 4.147, -12.93], [1.811, 5.419, -12.929], [-3.076, 5.382, -11.27], [1.645, 2.722, -11.304], [1.763, 6.468, -9.987], [0.086, 5.519, -10.782], [-1.436, 2.629, -10.78], [0.226, 3.613, -9.993], [3.305, 3.469, -10.107], [1.588, 0.927, -10.11], [3.281, 5.45, -7.491], [0.064, 5.497, -7.494], [3.273, 3.583, -8.153], [1.637, 0.899, -8.157], [0.116, 3.631, -8.064], [1.693, 6.423, -8.06], [1.69, 2.708, -7.447], [1.678, 8.252, -7.449], [-1.545, 2.722, -5.521], [0.038, 5.502, -5.522], [0.048, -0.02, -5.504], [1.648, 2.731, -5.503], [1.638, 6.415, -4.883], [-1.55, 6.418, -4.866], [3.233, 3.656, -4.866], [0.041, 3.659, -4.883], [1.594, 6.443, -2.917], [-1.594, 6.443, -2.917], [3.188, 3.682, -2.917], [0.0, 3.682, -2.917], [-1.594, 2.761, -2.277], [0.0, 5.522, -2.277], [0.0, 0.0, -2.277], [1.594, 2.761, -2.277], [-1.594, 2.761, -0.32], [0.0, 5.522, -0.32], [0.0, 0.0, -0.32], [1.594, 2.761, -0.32], [1.594, 6.443, 0.32], [-1.594, 6.443, 0.32], [3.188, 3.682, 0.32], [0.0, 3.682, 0.32], [1.594, 6.443, 2.277], [-1.594, 6.443, 2.277], [3.188, 3.682, 2.277], [0.0, 3.682, 2.277], [-1.594, 2.761, 2.917], [0.0, 5.522, 2.917], [0.0, 0.0, 2.917], [1.594, 2.761, 2.917], [-1.592, 2.753, 4.881], [-0.008, 5.533, 4.881], [-0.0, 0.01, 4.869], [1.6, 2.761, 4.869], [1.598, 6.457, 5.48], [-1.608, 6.455, 5.528], [3.189, 3.668, 5.529], [0.011, 3.683, 5.48], [0.022, 3.69, 7.43], [1.608, 6.466, 7.43], [3.198, 3.655, 7.505], [1.571, 0.951, 7.504], [0.006, 5.541, 7.987], [-1.58, 2.766, 7.988], [1.581, 2.788, 8.211], [-3.177, 5.506, 8.21], [-1.568, 2.763, 9.938], [0.007, 5.559, 9.938], [1.471, 3.002, 10.406], [-3.05, 5.309, 10.406], [0.81, 1.394, 11.512], [3.198, 2.78, 11.512], [1.609, 5.54, 11.667], [-0.784, 4.163, 11.667], [-0.642, 6.678, 12.664], [3.859, 4.406, 12.66], [0.9, 4.04, 13.879], [2.343, 7.062, 13.879], [0.79, 1.394, 14.873], [3.18, 2.774, 14.872], [-0.182, 5.814, 15.944], [3.336, 5.247, 15.946], [1.718, 8.051, 16.941], [1.438, 3.018, 16.942], [1.562, 5.537, 18.045], [-0.829, 4.152, 18.042], [3.76, 4.466, 19.1], [-0.654, 6.588, 19.12]]}}], "notes_on_the_results": {"notes": ["in cells 1 and 2 the two interfaces together hold much more N than the semiconductor's formula gives, as the search could add and remove atoms; a real contact with less N to draw on could have another barrier", "in 1 of its 2 cells the two crystals have mixed, so the interface isn't abrupt: the barrier there is that of the mixed layer found, and not of the contact's own crystal and face, and the interface energy includes the heat of that reaction, as far as this thin cell and short search let it go", "the search could add or remove atoms at the chemical potentials given, as if from a reservoir, and the interface energy includes what that gained; had the two crystals been their only source, with pure elements left over, the same cells would give −0.72 J/m², or less if those elements reacted in turn"]}, "run_times": ["structure search with the learned potential PET-MAD, 3 runs (72 to 163 atoms): 406 to 781 s each on 16 vCPUs (AMD EPYC).", "r²SCAN relaxation in our DFT code, 2 runs (72 to 90 atoms): 88 to 202 s each on 16 vCPUs (AMD EPYC).", "r²SCAN single point in our DFT code (72 atoms): 266 s on 16 vCPUs (AMD EPYC).", "r²SCAN single point in our DFT code (90 atoms): 109 s on 16 vCPUs (AMD EPYC)."]}